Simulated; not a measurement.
{"formula": "Ba3Ti2O7", "space_group": "Fmm2", "property": "point defect", "of": {"defect": "Nb on Ti's site"}, "method": {"name": "DD-RSH-CAM supercell at one k-point, with the atoms held where r²SCAN left them after a search in PBEsol, and corrected for its size", "program": "Our DFT code for the hybrid's energies, with VASP 6.6.1 for the search and the defect's orbitals, our DFT code for the band gap and the permittivities, and pydefect 0.10.1 for the correction", "known_error": "Seventeen donors' levels were 0.19 eV from measured ones on average, but the six deeper than 0.1 eV were 0.4 off and the worst 1.7. Those checks against measurement, and any on this hybrid's levels in the notes, took its energies from VASP, and weren't repeated with our DFT code's, which are used here."}, "notes": ["Charges from +1 to −1 were calculated, in a supercell of 108 atoms whose images lie 12.1 Å apart. There, at one mean-value k-point, away from Γ, VASP relaxed eight defect structures with PBEsol, and then, with r²SCAN, the best at each charge that the defect held. A relaxation stops, often at its first step in the second functional, once it is predicted to gain under 4 meV more in the first or 8 meV in the second, and that gain is counted. One that runs out of steps may have up to 50 meV left. The size correction (after Kumagai and Oba) uses a static permittivity of 27 to 50 by axis.", "Only the nearest neighbours are listed, so longer bonds may be left out.", "The remaining notes are on the crystal's structure and ground state.", "The gap in r²SCAN is typically 20 to 30% too narrow, by our tests."], "caution": "Some of these results are doubtful; see the notes after them.", "structure": {"cell": {"a": 5.697, "b": 21.234, "c": 5.714}, "sites": [["Ba", "4a", 0, 0, 0], ["Ba", "8c", 0, 0.1835, 0.0014], ["Ti", "8c", 0, 0.095, 0.4882], ["O", "4a", 0, 0, 0.5147], ["O", "8c", 0, 0.1861, 0.5142], ["O", "16e", 0.245, 0.0945, 0.2659]], "relaxed_in": "r²SCAN", "starting_structure": "a calculated one from the Materials Project"}, "values": {"host_band_gap_eV": 5.03, "stable_charges": [1, 0], "further_charges_may_be_stable": true, "transition_levels": [{"charges": "+1/0", "above_valence_band_eV": 4.35, "below_conduction_band_eV": 0.68}]}, "ground_state": {"method": "r²SCAN", "program": "our DFT code", "energy_above_hull_meV_per_atom": 5, "magnetic_order": "none"}, "notes_on_the_results": {"notes": ["VASP then ran DD-RSH-CAM on three of the defect's structures and on the perfect cell, with the atoms held. Those are the states that were stable in r²SCAN or might become so, and the hybrid hasn't tested any other charge. The valence-band top is the perfect cell's highest level, moved by r²SCAN's step from its k-point to the true top, and the gap of 5.0 eV is DD-RSH-CAM's by our DFT code. DD-RSH-CAM's share of exact exchange falls from 100% at short range to 20% at long range, which is the inverse of the crystal's electronic permittivity, and is half way between at 0.3 Å. Where a band edge is made of d levels whose shell isn't full, DD-RSH-CAM's gap can be far too wide: by 1 to 3 eV in the monoxides from MnO to NiO (Liu et al., 2020, J. Phys.: Condens. Matter 32, 015502). In our tests it is 0.7 eV too wide in TiO₂, whose shell is empty, and in LiCoO₂, whose cobalt has no moment, it is 6.5 eV where HSE06 gives 4.2. Our DFT code then ran each of VASP's DD-RSH-CAM supercells again, with its own PAW files, starting from VASP's spins, and sought no other spin. The hybrid's energies and forces, the potentials for its size corrections and the perfect cell's levels are all our DFT code's. VASP's runs give only the shapes and heights of the defect's orbitals, which decide whether a state counts, and the atoms' shares of the spin.", "As the Fermi level rises through the gap, the defect's charge goes from +1 to 0. (+1/0) lies 4.35 eV above the valence-band top and 0.68 eV below the conduction-band bottom. No negative state was found to be stable in the gap (but no starting structure put a second electron into the first one's distortion).", "Counting from the valence-band top, the study from r²SCAN's energies, in HSE06's gap of 3.9 eV, has (+1/0) at 3.46 eV. That puts (+1/0) 0.41 eV below HSE06's conduction-band bottom. That study's energy at a charge of 0 isn't plain r²SCAN's, whose self-interaction tends to spread a carrier. The trapped electron's energy is taken from its orbital, as calculated in the same structure without that carrier. Not all of that study's levels are settled. That study's figures are by VASP.", "At a charge of +1, it has 6 O at 1.97 to 2.07 Å, where Ti had 6 O at 1.89 to 2.15 Å. At a charge of 0, with one unpaired electron and 67% of the atoms' spin on one Ti, it has 6 O at 2.01 to 2.06 Å, where Ti had 6 O at 1.89 to 2.15 Å.", "At a charge of 0, DD-RSH-CAM leaves a force of 2.6 eV/Å, net of any in the perfect cell, on an atom, so that state might gain up to some tenths of an eV by relaxing. With self-interaction taken out, the study in r²SCAN traps an electron 0.41 eV from the conduction-band bottom, at a charge of 0. Methods can differ by half an eV or more on such a carrier, even on one structure.", "Where Nb has a partly filled d or f shell, its levels are less sure, since its structures and spins are r²SCAN's, and a hybrid too can misplace such a shell. At a charge of −1 the extra electrons spread widely from each of the search's usual starting structures that settled in PBEsol, whose conduction band lies too low. So four distorted starting structures were relaxed again at a k-point where that band lies 0.39 eV higher. None gave a settled structure with those electrons localised in the gap. A DX centre isn't ruled out."]}, "run_times": {"this_property": ["Our DFT code, r²SCAN DFPT permittivity and Born charges with their ground state (12 atoms, 96 k-points, further k-points of its own for the field's response): 16 s on 16 vCPUs (AMD EPYC).", "Our DFT code, RPA@r²SCAN dielectric matrix at one q-point with its ground state (12 atoms, 9 k-points, 721 empty bands, 150 eV screening cutoff): 28 s on 16 vCPUs (AMD EPYC).", "Our DFT code, DD-RSH-CAM single point (12 atoms, 64 k-points): 22 min on 16 vCPUs (AMD EPYC).", "Our DFT code, DD-RSH-CAM's screened stand-in single point with band energies (12 atoms, 64 k-points, bands at 2 k-points): 22 min on 16 vCPUs (AMD EPYC).", "Our DFT code, r²SCAN single point (12 atoms, 64 k-points): 15 s on 4 vCPUs (Intel Xeon Platinum 8375C).", "Our DFT code, HSE06 single point with band energies (12 atoms, 64 k-points, bands at 2 k-points): 19 min on 16 vCPUs (AMD EPYC).", "Our DFT code, r²SCAN single point with band energies (12 atoms, 135 k-points, bands at 4 k-points): 16 s on 4 vCPUs (AMD EPYC).", "Our DFT code, r²SCAN DFPT Γ-point phonons, permittivity and Born charges with their ground state (12 atoms, 96 k-points, further k-points of its own for the field's response): 36 s on 16 vCPUs (AMD EPYC).", "pydefect, finite-size charge corrections, 15 runs: 2 to 3 s each on 4 vCPUs, summing to 34 s.", "pydefect, finite-size charge corrections: 3 s on 16 vCPUs (AMD EPYC).", "Our DFT code, DD-RSH-CAM single point of a supercell, 3 runs (108 atoms, 1 k-point): from 19 min to 27 min on 4 vCPUs (Intel Xeon), summing to 66 min.", "Our DFT code, DD-RSH-CAM single point of a supercell (108 atoms, 1 k-point, spin-polarised): 9.4 min on 16 vCPUs (Intel Xeon).", "Its runs, timed or not, include those on the perfect crystal, and the semilocal search for the defect's structures."]}}